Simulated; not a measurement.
{"formula": "Nd2Mn3Sb4S12", "space_group": "P-1", "property": "electric field gradients and quadrupole couplings", "method": {"name": "r²SCAN", "program": "our DFT code", "known_error": "In our tests on 74 crystals, none a known magnet or with a U, 83 quadrupole couplings lay typically 10% from the measured ones, but small ones can be far off, and in four salts with nearly degenerate d orbitals Fe's Mössbauer splittings were mostly 1.6 to 3 times too large."}, "notes": ["The gradients are for atoms at rest. Vzz is the tensor's principal value of largest size. A coupling is the size of eQVzz/h, for the isotope's tabulated quadrupole moment Q (Stone, IAEA, INDC(NDS)-0833, 2021). A site's number counts its element's sites in the structure's order.", "Spin–orbit coupling is left out, which can move the gradients at and beside Sb. In our tests it moved some heavy elements' by next to nothing, and Bi's in Bi₂Se₃ by over half.", "The gradients are those of the magnetic state, whose order, uneven filling of the orbitals or slight distortion can give a site a gradient or an asymmetry that the structure's symmetry forbids. Where it makes a site's atoms differ, the largest is given. An NQR line leaves out the hyperfine field of that order, which would split it.", "Any hyperfine field from the 4f moments of Nd is left out.", "The remaining notes are on the crystal's structure and ground state.", "Nd is calculated as trivalent, with its 4f electrons held in the core, so their moment and levels are left out. Its PAW file is pslibrary's, regenerated with an added f projector that was set by agreement with VASP.", "The ground state's values with spin–orbit coupling are our DFT code's without it, plus the changes that VASP finds in r²SCAN, since our DFT code can't add it with our PAW files that hold 4f electrons in the core.", "r²SCAN can choose the wrong magnetic order, or give one to a crystal that really has none."], "caution": "Some of these results are doubtful; see the notes after them.", "values": {"sites": {"Nd": {"Vzz_1e21_V_per_m2": null}, "Mn1": {"Vzz_1e21_V_per_m2": -6.28, "asymmetry": 0.21, "isotope": "55Mn", "quadrupole_coupling_size_MHz": 50.1, "highest_NQR_line_MHz": 14.9}, "Mn2": {"Vzz_1e21_V_per_m2": -4.24, "asymmetry": 0.28, "isotope": "55Mn", "quadrupole_coupling_size_MHz": 33.8, "highest_NQR_line_MHz": 10.0}, "Sb1": {"Vzz_1e21_V_per_m2": -15.3, "asymmetry": 0.22, "Vzz_axis": "at 13° to its shortest bond (to S)", "isotope": "121Sb", "quadrupole_coupling_size_MHz": 200, "highest_NQR_line_MHz": 59.5}, "Sb2": {"Vzz_1e21_V_per_m2": -19.7, "asymmetry": 0.32, "Vzz_axis": "at 33° to its shortest bond (to S)", "isotope": "121Sb", "quadrupole_coupling_size_MHz": 259, "highest_NQR_line_MHz": 76.2}, "S1": {"Vzz_1e21_V_per_m2": -9.46, "asymmetry": 0.74, "isotope": "33S", "quadrupole_coupling_size_MHz": 15.9, "highest_NQR_line_MHz": 8.63}, "S2": {"Vzz_1e21_V_per_m2": -5.6, "asymmetry": 0.39, "isotope": "33S", "quadrupole_coupling_size_MHz": 9.39, "highest_NQR_line_MHz": 4.82}, "S3": {"Vzz_1e21_V_per_m2": 4.4, "asymmetry": 0.89, "isotope": "33S", "quadrupole_coupling_size_MHz": 7.38, "highest_NQR_line_MHz": 4.15}, "S4": {"Vzz_1e21_V_per_m2": -5.63, "asymmetry": 0.42, "isotope": "33S", "quadrupole_coupling_size_MHz": 9.44, "highest_NQR_line_MHz": 4.85}, "S5": {"Vzz_1e21_V_per_m2": 8.92, "asymmetry": 0.06, "isotope": "33S", "quadrupole_coupling_size_MHz": 15.0, "highest_NQR_line_MHz": 7.49}, "S6": {"Vzz_1e21_V_per_m2": 10.2, "asymmetry": 0.29, "isotope": "33S", "quadrupole_coupling_size_MHz": 17.2, "highest_NQR_line_MHz": 8.71}}}, "structure": {"cell": {"a": 3.906, "b": 10.227, "c": 12.167, "alpha": 93.58, "beta": 98.3, "gamma": 100.84}, "sites": [["Nd", "2i", 0.1168, 0.3446, 0.8614], ["Mn", "1a", 0, 0, 0], ["Mn", "2i", 0.2267, 0.9947, 0.3827], ["Sb", "2i", 0.273, 0.7365, 0.82], ["Sb", "2i", 0.4855, 0.6652, 0.4488], ["S", "2i", 0.0912, 0.4717, 0.6505], ["S", "2i", 0.1369, 0.0849, 0.1966], ["S", "2i", 0.1856, 0.8626, 0.5441], ["S", "2i", 0.265, 0.4405, 0.103], ["S", "2i", 0.4148, 0.821, 0.0231], ["S", "2i", 0.4834, 0.1956, 0.7101]], "relaxed_in": "r²SCAN", "starting_structure": "a measured one from the Crystallography Open Database"}, "ground_state": {"method": "r²SCAN", "program": "our DFT code", "energy_above_hull_meV_per_atom": 10, "magnetic_order_without_4f_moments": "antiferromagnetic"}, "notes_on_the_results": {"notes": ["In 10²¹ V/m², Vzz comes out as −5.53 (asymmetry 0.52) at Nd. That isn't given as a value, since the 4f electrons are frozen as a round shell, which leaves out their own gradient.", "By Löwdin's projections, Sb1's p orbital along the axis of Vzz holds 0.83 electrons, and the two across it 0.73 each on average; Sb2's p orbital along the axis of Vzz holds 0.89 electrons, and the two across it 0.74 each on average. These counts move charge from anions to cations, so they compare only between sites with like neighbours, and to about 0.03 electron. In our tests an imbalance of under 0.2 electron followed the gradient poorly.", "Where the asymmetry is near 1, Vzz's sign and axis say little.", "The remaining notes are on the crystal's structure and ground state.", "The crystal's relaxation began in space group C2/m with 21 atoms in the primitive cell, and didn't keep that symmetry.", "Without a U, the gap in r²SCAN of a compound with moments on an open d shell can be several times too narrow."]}, "run_times": {"this_property": ["Our DFT code, r²SCAN single point with electric field gradients (42 atoms, 48 k-points, spin-polarised): 89 s on 16 vCPUs (AMD EPYC).", "Our DFT code, r²SCAN single point (42 atoms, 48 k-points, spin-polarised): 2.1 min on 16 vCPUs (AMD EPYC).", "Together these used 58 vCPU-minutes."]}}